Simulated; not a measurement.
{"formula": "LiIO3", "space_group": "Pna2_1", "property": "band gap under pressure", "method": {"name": "r²SCAN, from cells of slightly less and more volume with the shape and atoms relaxed, at 0 K", "program": "dft", "known_error": "In our tests of r²SCAN on nine mostly stiff crystals without moments, the gap's dE/d ln V was on average 1.0 eV from the measured one and its dE/dP 7 meV per GPa, though a soft crystal's error per GPa can be many times that."}, "notes": ["The slopes leave out spin–orbit coupling, which can change them.", "The remaining notes are on the crystal's structure and ground state.", "The gap in r²SCAN is typically 20 to 30% too narrow, by our tests."], "caution": "Some of these results are doubtful; see the notes after them.", "structure": {"cell": {"a": 9.383, "b": 5.813, "c": 5.224}, "sites": [["Li", "4a", 0.0182, 0.0813, 0], ["I", "4a", 0.1808, 0.5727, 0.0411], ["O", "4a", 0.0763, 0.3515, 0.1978], ["O", "4a", 0.1225, 0.8249, 0.2139], ["O", "4a", 0.1522, 0.0274, 0.7043]], "relaxed_in": "r²SCAN", "starting_structure": "a calculated one from the Materials Project"}, "values": {"gap_slope_with_pressure_meV_per_GPa": -15.5, "gap_slope_with_log_volume_eV": 0.51, "least_direct_gap_slope_with_log_volume_eV": 0.52, "hydrostatic_bulk_modulus_GPa": 33.3}, "measured": ["Measured on LiIO3 (P63): bulk modulus 33.5 GPa."], "ground_state": {"method": "r²SCAN", "program": "dft", "energy_above_hull_meV_per_atom": 0, "band_gap_eV": 4.26, "band_gap_with_spin_orbit_eV": 4.22, "magnetic_order": "none"}, "notes_on_the_results": {"notes": ["With 2% less and more volume (steps of 0.02 in ln V), and the shape and atoms relaxed, the pressure changes by +0.70 and −0.63 GPa, which is a bulk modulus of 33.3 GPa. Each 1% of volume changes a by 0.18%, b by 0.28% and c by 0.55%.", "The r²SCAN gap changes by −11 meV when squeezed and by +9 meV when stretched, so dE/d ln V is 0.51 eV and dE/dP is −15.5 meV per GPa.", "The least direct gap changes by −11 meV when squeezed and by +9 meV when stretched, so its dE/d ln V is 0.52 eV and its dE/dP is −15.7 meV per GPa.", "Its elastic constants didn't settle whether the structure is mechanically stable, and these results are for it with its symmetry kept.", "A slope of under 1 eV in the volume is within the method's error, so even its sign is unsure."]}, "run_times": {"this_property": ["r²SCAN relaxation in a fixed cell, 6 runs (20 atoms, 144 k-points): from 14 s (1 step) to 40 s (5 steps) on 16 vCPUs (AMD EPYC), summing to 2.5 min.", "r²SCAN single point with band energies, 3 runs (20 atoms, 36 k-points): from 13 s (bands at 53 k-points) to 16 s (bands at 75 k-points) on 16 vCPUs (AMD EPYC), summing to 43 s.", "Together these used 52 vCPU-minutes."]}}